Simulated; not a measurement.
{"material": "amorphous Zr₅₃Hf₄₇ oxide", "family": "amorphous high-κ oxides", "design": {"base": "Zr", "second": "Hf", "second_percent": 47, "third": null, "third_percent": 0, "fourth": null, "fourth_percent": 0, "nitrogen": 0}, "nominal_atomic_percent": {"Hf": 15.67, "O": 66.67, "Zr": 17.67}, "method": "One cell of this glass, which learned potentials quenched from the melt and DFT then relaxed. One cell's values scatter about the glass's. Springs kept the hot anions from pairing. So fast a quench leaves more disorder than a real glass has, and the composition may really crystallise or unmix. VASP then calculated the cells in r²SCAN+rVV10 at one k-point, without spin. A cell counts as relaxed if no force is over 0.15 eV/Å. A learned potential proposes how the ions follow a strain or a field, and directions in which it slides are pinned. That can leave one cell's modulus a fifth too high. The moduli are Voigt's averages, an upper bound. Neighbours are counted within 1.32 times the cation's usual distance to its three nearest anions, and their means are over the cations. The mean bond length averages each kind of bond's median. The formation energy is from the elements' crystals and molecules, whose runs had their own cutoff and k-meshes, with no correction. The electrons' responses are plain r²SCAN's. The spectrum is of independent electrons on a finer mesh, with the empty bands raised by HSE06's shift. Tauc's line is fitted where α is 30,000 to 200,000 per cm, and no gap is given where it ends well below the cells' lowest transitions. The index is at 633 nm, from ε∞ in a finite field, with that spectrum's dispersion.", "check_against_measurements": {"summary": "Against measurements on dense films and bulk glasses of oxides and oxynitrides, this method's mean error, and its root-mean-square error in a change, were: density 1% low and 5% (45 cases); Young's modulus 18% low and 21% (29 cases); index 1% high and 3% (34 cases); dielectric constant κ 3% low and 37% (76 cases); Tauc gap 13% low and 23% (31 cases, and 1 with no value). Over amorphous materials of all sorts, they were 1% high and 2% for 50 bond lengths, and 1% high and 13% for 53 coordination numbers. No formation energy or thermal conductivity was compared.", "properties": {"density": {"bar": "met", "least_change_taken_as_resolved": "12%"}, "Young's modulus": {"bar": "missed, with an error in a change of 21% (23% among films), against a bar of 11% and 64% for predicting no change", "least_change_taken_as_resolved": "26%"}, "refractive index": {"bar": "missed, with an error in a change of 4.1% among films, against a bar of 3.5% and 19% for predicting no change", "least_change_taken_as_resolved": "7%"}, "dielectric constant κ": {"bar": "missed, with an error in a change of 37% (45% among films), against a bar of 15% and 90% for predicting no change", "least_change_taken_as_resolved": "57%"}, "Tauc gap": {"bar": "missed, with an error in a change of 23%, against a bar of 9% and 39% for predicting no change", "least_change_taken_as_resolved": "26%"}, "mean bond length": {"bar": "missed, with an error in a change of 2.7% among films, against a bar of 2% and 22% for predicting no change", "least_change_taken_as_resolved": "4%"}, "mean coordination number": {"bar": "missed, with an error in a change of 13% (15% among films), against a bar of 10% and 69% for predicting no change", "least_change_taken_as_resolved": "17%"}}}, "known_limit": "In the comparison with measurements, five of nine films with much La or Zr had a calculated κ of 1.6 to 1.8 times the measured one, though two of LaLuO₃ had a third too little. So a rise in κ that comes from adding either may not be real.", "atoms_in_the_cell": {"Hf": 16, "O": 68, "Zr": 18}, "density_g_per_cm3": 7.541, "youngs_modulus_gpa": 130.887, "mean_coordination": 6.647, "mean_bond_length_angstrom": 2.126, "formation_energy_ev_per_atom": -3.685, "bulk_modulus_gpa": 104.495, "shear_modulus_gpa": 50.683, "failures": [], "structure_from_the_learned_potential": {"cubic_cell_side_angstrom": 10.729, "positions_angstrom": {"Hf": [[3.286, 6.162, 4.28], [6.322, 8.178, 4.072], [2.288, 10.185, 10.284], [3.749, 10.464, 3.94], [8.878, 2.903, 2.631], [2.273, 7.099, 9.3], [6.711, 10.623, 6.439], [6.1, 4.495, 1.785], [9.476, 0.012, 5.33], [10.077, 10.233, 8.595], [7.995, 1.433, 10.607], [8.866, 6.565, 1.559], [7.016, 4.035, 8.586], [9.241, 5.507, 4.648], [6.721, 2.994, 5.396], [4.031, 8.124, 1.703]], "O": [[9.924, 1.335, 3.537], [1.206, 0.684, 8.754], [4.838, 6.964, 3.328], [5.352, 9.405, 2.727], [6.301, 0.268, 0.243], [2.659, 8.964, 3.261], [4.995, 1.989, 5.628], [1.713, 7.056, 5.098], [7.388, 5.295, 0.354], [4.694, 1.378, 3.003], [7.152, 2.676, 1.594], [0.104, 9.787, 6.646], [3.291, 1.547, 10.218], [2.337, 2.43, 5.869], [2.704, 8.242, 0.162], [0.657, 3.36, 8.348], [1.607, 3.388, 0.474], [5.231, 4.842, 9.288], [0.007, 9.808, 3.941], [9.647, 2.267, 0.837], [0.04, 3.69, 2.846], [10.206, 8.479, 1.788], [4.594, 3.376, 0.957], [10.42, 6.198, 3.003], [4.675, 7.151, 5.858], [7.575, 1.099, 5.038], [7.46, 6.535, 4.896], [8.266, 0.098, 1.921], [3.342, 9.931, 8.634], [8.617, 3.526, 4.7], [6.085, 4.437, 6.745], [7.888, 9.173, 5.197], [6.432, 8.681, 7.324], [9.03, 5.385, 6.72], [5.643, 3.932, 3.771], [0.729, 0.368, 0.57], [2.913, 5.315, 8.311], [4.995, 6.09, 1.034], [10.346, 5.844, 0.335], [7.28, 6.281, 8.401], [3.076, 10.396, 5.947], [5.288, 9.658, 5.191], [4.512, 7.308, 8.721], [6.631, 2.474, 9.657], [8.728, 10.176, 10.215], [3.554, 4.769, 5.75], [7.562, 7.918, 2.436], [9.489, 1.562, 9.066], [0.816, 8.841, 9.279], [0.355, 4.238, 5.649], [8.998, 4.247, 9.02], [10.379, 1.709, 6.031], [3.404, 2.962, 8.122], [2.251, 6.71, 2.458], [2.293, 1.376, 3.66], [2.464, 5.585, 10.725], [5.167, 0.299, 7.597], [9.982, 7.392, 5.294], [8.542, 10.611, 7.253], [8.149, 7.582, 10.569], [9.401, 8.017, 7.986], [8.184, 4.975, 2.718], [0.536, 6.302, 8.335], [2.603, 4.338, 3.372], [7.75, 2.695, 7.177], [3.545, 10.334, 1.209], [2.506, 7.827, 7.357], [5.565, 8.466, 0.268]], "Zr": [[7.952, 7.491, 6.686], [3.26, 1.007, 7.52], [9.413, 6.227, 9.218], [4.298, 8.906, 7.114], [1.977, 4.079, 6.997], [0.471, 2.135, 10.089], [4.656, 5.718, 7.3], [7.335, 9.311, 0.839], [0.746, 2.478, 4.408], [9.66, 3.353, 7.149], [0.721, 7.946, 3.495], [0.566, 7.848, 6.836], [3.428, 3.835, 10.038], [3.835, 2.842, 4.201], [6.057, 6.718, 10.134], [10.193, 10.493, 2.026], [4.723, 1.229, 0.954], [1.255, 5.058, 1.66]]}}, "structure_relaxed_by_dft": {"cubic_cell_side_angstrom": 10.714, "positions_angstrom": {"Hf": [[3.29, 6.158, 4.269], [6.314, 8.15, 4.087], [2.322, 10.204, 10.286], [3.765, 10.452, 3.91], [8.846, 2.871, 2.644], [2.277, 7.122, 9.286], [6.702, 10.616, 6.427], [6.084, 4.508, 1.801], [9.466, 10.704, 5.31], [10.075, 10.211, 8.583], [7.975, 1.429, 10.59], [8.841, 6.541, 1.553], [6.992, 4.019, 8.58], [9.252, 5.484, 4.641], [6.698, 2.997, 5.394], [4.044, 8.095, 1.692]], "O": [[9.918, 1.321, 3.538], [1.213, 0.698, 8.74], [4.865, 6.91, 3.305], [5.359, 9.37, 2.736], [6.311, 0.246, 0.235], [2.677, 8.92, 3.27], [4.974, 1.987, 5.638], [1.701, 7.027, 5.085], [7.371, 5.287, 0.367], [4.705, 1.385, 3.005], [7.118, 2.668, 1.594], [0.11, 9.765, 6.632], [3.299, 1.56, 10.228], [2.319, 2.451, 5.862], [2.715, 8.254, 0.169], [0.63, 3.36, 8.324], [1.586, 3.392, 0.473], [5.219, 4.849, 9.268], [0.005, 9.783, 3.92], [9.628, 2.235, 0.854], [0.002, 3.692, 2.85], [10.195, 8.471, 1.771], [4.576, 3.402, 0.975], [10.402, 6.189, 2.987], [4.658, 7.159, 5.816], [7.561, 1.098, 5.022], [7.454, 6.511, 4.898], [8.243, 0.101, 1.95], [3.326, 9.931, 8.612], [8.6, 3.511, 4.727], [6.076, 4.437, 6.731], [7.893, 9.158, 5.18], [6.426, 8.652, 7.281], [9.018, 5.374, 6.737], [5.629, 3.929, 3.777], [0.749, 0.376, 0.562], [2.918, 5.337, 8.291], [4.973, 6.092, 1.006], [10.329, 5.824, 0.328], [7.266, 6.259, 8.386], [3.07, 10.398, 5.912], [5.286, 9.661, 5.18], [4.51, 7.321, 8.709], [6.58, 2.475, 9.68], [8.758, 10.162, 10.24], [3.549, 4.769, 5.744], [7.556, 7.882, 2.444], [9.462, 1.557, 9.051], [0.835, 8.827, 9.262], [0.332, 4.246, 5.631], [8.965, 4.216, 9.024], [10.362, 1.698, 6.018], [3.372, 2.976, 8.113], [2.265, 6.689, 2.445], [2.299, 1.367, 3.659], [2.443, 5.589, 10.697], [5.154, 0.293, 7.586], [9.959, 7.368, 5.279], [8.536, 10.583, 7.25], [8.146, 7.562, 10.549], [9.4, 8.008, 7.987], [8.171, 4.947, 2.722], [0.553, 6.283, 8.307], [2.568, 4.322, 3.383], [7.703, 2.659, 7.185], [3.575, 10.336, 1.232], [2.511, 7.824, 7.331], [5.568, 8.465, 0.272]], "Zr": [[7.959, 7.464, 6.676], [3.242, 1.019, 7.473], [9.408, 6.199, 9.19], [4.298, 8.912, 7.106], [1.951, 4.113, 6.998], [0.461, 2.142, 10.074], [4.656, 5.73, 7.277], [7.341, 9.29, 0.855], [0.748, 2.484, 4.398], [9.624, 3.313, 7.13], [0.73, 7.938, 3.474], [0.574, 7.824, 6.813], [3.421, 3.855, 10.025], [3.814, 2.84, 4.2], [6.055, 6.727, 10.11], [10.179, 10.488, 2.001], [4.756, 1.262, 0.95], [1.232, 5.057, 1.657]]}}, "run_times": ["melt and quench on the learned potential PET-MAD-S 1.6 (with VASP's single points, to correct its pressure), 6 runs (102 atoms): 5,596 to 9,571 s each on 4 vCPUs (AMD EPYC).", "r²SCAN+rVV10 relaxation in VASP, 6 runs (102 atoms): 325 to 470 s each on 16 vCPUs (AMD EPYC, Intel Xeon).", "r²SCAN response to a field in VASP, 4 runs (102 atoms): 915 to 2,223 s each on 16 vCPUs (AMD EPYC, Intel Xeon).", "r²SCAN+rVV10 force constants in VASP, 4 runs (102 atoms): 499 to 1,053 s each on 16 vCPUs (AMD EPYC, Intel Xeon).", "r²SCAN+rVV10 elastic constants in VASP, 6 runs (102 atoms): 938 to 2,240 s each on 16 vCPUs (AMD EPYC, Intel Xeon).", "HSE06 levels in VASP, 4 runs (102 atoms): 191 to 366 s each on 16 vCPUs (AMD EPYC, Intel Xeon).", "r²SCAN optical spectrum in VASP, 4 runs (102 atoms): 619 to 1,322 s each on 16 vCPUs (AMD EPYC, Intel Xeon)."]}